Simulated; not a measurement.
{"formula": "Ag2In2TeSe3", "space_group": "C2", "property": "Seebeck coefficient against doping and temperature", "of": {"carriers": "holes"}, "method": {"name": "Boltzmann equation at a constant relaxation time, on r²SCAN's bands with spin–orbit coupling and without rVV10", "program": "The DFT code and BoltzTraP2 26.3.1", "known_error": "In our tests on 18 doped crystals with gaps under 1 eV in r²SCAN, it missed 76 measured coefficients by 24 μV/K in the median, and nine in ten by under 100."}, "notes": ["BoltzTraP2 interpolated the bands from 176 k-points that symmetry leaves distinct, and misses further points near the edges by about 1 meV.", "The undoped values hang on the gap, and the coefficient above all on the assumption that electrons and holes have the same relaxation time. At 300 K they hold only for a perfect crystal, since a real one's defects can outnumber so few carriers.", "Each mass is that of one parabolic band with as many holes and the same conductivity or Seebeck coefficient. Those are of the holes alone, and count the undoped crystal's own among them.", "The values without an axis are for grains of all orientations side by side. In so low a symmetry the axes are the conductivity's principal ones, which are found anew at each doping and temperature.", "While one sign of carrier conducts, the coefficient depends on how the relaxation time changes with energy, and not on its length. The second set of values has scattering in proportion to the density of states, which in doped crystals missed measurements by more, nearly always falling short, and sometimes had the wrong sign.", "Doping only moves the Fermi level in the static crystal's bands, which is crude at 10²¹ per cm³. Phonon drag and polarons are left out, and whether the crystal can be so doped or so heated isn't calculated.", "The remaining notes are on the crystal's structure and ground state.", "r²SCAN+rVV10 puts Cu's and Ag's filled d levels too high, so such a compound's gap is typically 0.6 to 1.1 eV too narrow, and can close."], "caution": "Some of these results are doubtful; see the notes after them.", "structure": {"cell": {"a": 13.485, "b": 6.165, "c": 6.248, "beta": 116.81}, "sites": [["Ag", "4c", 0.1331, 0, 0.8679], ["In", "4c", 0.1272, 0.5196, 0.3848], ["Te", "2a", 0, 0.2526, 0], ["Se", "2b", 0, 0.7603, 0.5], ["Se", "4c", 0.2507, 0.2659, 0.7412]], "relaxed_in": "r²SCAN+rVV10", "starting_structure": "a calculated one from the Open Quantum Materials Database"}, "values": {"net_doping_per_cm3": [1e+18, 1e+19, 1e+20, 1e+21], "seebeck_coefficient_microvolt_per_K": {"300 K": [424, 245, 123, 48], "600 K": [260, 384, 216, 94], "900 K": [-147, 274, 281, 130]}, "seebeck_coefficient_with_scattering_by_density_of_states_microvolt_per_K": {"300 K": [302, 126, 40, 7], "600 K": [-368, 136, 100, 19], "900 K": [-211, -279, 66, 39]}, "seebeck_coefficient_by_axis_microvolt_per_K": {"best conducting": {"300 K": [390, 212, 115, 51], "600 K": [280, 369, 213, 97], "900 K": [-136, 289, 280, 131]}, "second": {"300 K": [462, 277, 130, 45], "600 K": [249, 394, 218, 88], "900 K": [-155, 266, 279, 125]}, "third": {"300 K": [464, 276, 127, 49], "600 K": [246, 394, 219, 96], "900 K": [-153, 264, 283, 132]}}, "conductivity_over_relaxation_time_1e18_per_ohm_m_s": {"300 K": [0.051, 0.47, 3.5, 26], "600 K": [0.053, 0.35, 3.2, 24], "900 K": [0.4, 0.37, 2.7, 21]}, "conductivity_over_relaxation_time_by_axis_1e18_per_ohm_m_s": {"best conducting": {"300 K": [0.081, 0.68, 4.1, 31], "600 K": [0.064, 0.43, 3.7, 28], "900 K": [0.43, 0.44, 3.2, 25]}, "second": {"300 K": [0.038, 0.38, 3.5, 24], "600 K": [0.05, 0.32, 3.1, 22], "900 K": [0.39, 0.36, 2.6, 20]}, "third": {"300 K": [0.034, 0.34, 3.0, 22], "600 K": [0.045, 0.29, 2.7, 21], "900 K": [0.36, 0.33, 2.3, 18]}}, "undoped_seebeck_coefficient_microvolt_per_K": {"300 K": -486, "600 K": -262, "900 K": -182}, "undoped_seebeck_coefficient_with_scattering_by_density_of_states_microvolt_per_K": {"300 K": -624, "600 K": -301, "900 K": -192}, "undoped_seebeck_coefficient_by_axis_microvolt_per_K": {"best conducting": {"300 K": -415, "600 K": -249, "900 K": -174}, "second": {"300 K": -532, "600 K": -269, "900 K": -187}, "third": {"300 K": -531, "600 K": -269, "900 K": -186}}, "undoped_conductivity_over_relaxation_time_1e18_per_ohm_m_s": {"300 K": 0.00066, "600 K": 0.077, "900 K": 0.48}, "undoped_conductivity_over_relaxation_time_by_axis_1e18_per_ohm_m_s": {"best conducting": {"300 K": 0.00077, "600 K": 0.085, "900 K": 0.52}, "second": {"300 K": 0.00065, "600 K": 0.076, "900 K": 0.47}, "third": {"300 K": 0.00057, "600 K": 0.069, "900 K": 0.44}}, "undoped_carriers_of_each_sign_per_cm3": {"300 K": 1500000000000000.0, "600 K": 2.3e+17, "900 K": 1.7e+18}, "fermi_level_below_the_valence_band_top_eV": {"300 K": [-0.06, 0.01, 0.1, 0.29], "600 K": [-0.2, -0.08, 0.06, 0.26], "900 K": [-0.31, -0.19, -0.01, 0.23]}, "conductivity_mass_in_electron_masses": {"300 K": [0.55, 0.6, 0.8, 1.1], "600 K": [0.8, 0.81, 0.89, 1.2], "900 K": [1.0, 1.0, 1.0, 1.3]}, "seebeck_mass_in_electron_masses": {"300 K": [0.58, 0.65, 1.0, 1.6], "600 K": [1.0, 1.0, 1.2, 1.7], "900 K": [1.3, 1.3, 1.4, 1.7]}, "highest_power_factor_over_relaxation_time_1e10_W_per_m_K2_s": {"300 K": 6.4, "600 K": 21, "900 K": 36}, "doping_at_that_power_factor_per_cm3": {"300 K": 4e+20, "600 K": 7e+20, "900 K": 8e+20}, "seebeck_coefficient_at_that_power_factor_microvolt_per_K": {"300 K": 76, "600 K": 107, "900 K": 141}, "with_a_coefficient_of_at_least_100_microvolt_per_K": {"highest_power_factor_over_relaxation_time_1e10_W_per_m_K2_s": {"300 K": 6.1}, "doping_at_that_power_factor_per_cm3": {"300 K": 2e+20}, "seebeck_coefficient_at_that_power_factor_microvolt_per_K": {"300 K": 100}}, "gap_of_these_bands_eV": 0.37}, "ground_state": {"method": "r²SCAN+rVV10", "program": "dft", "energy_above_hull_meV_per_atom": 8, "magnetic_order": "none"}, "notes_on_the_results": {"notes": ["The undoped crystal's own electrons and holes change the coefficient by 10 μV/K or more up to 10¹⁸ per cm³ at 600 K and up to 10¹⁹ at 900 K, and the second set's often at heavier doping and lower temperature too. Those values, of which some even have their sign reversed, hang on the gap, and on giving electrons and holes the same relaxation time. r²SCAN usually makes a gap too narrow. HSE06 gives these bands a gap of 0.85 eV.", "The bands have a gap of 0.37 eV, against a gap of 0.44 eV without spin–orbit coupling.", "Within 0.3 eV of their top, the valence bands have maxima at Γ (one valley) and at Γ (one valley, 0.11 eV lower).", "The highest power factor is sought among the dopings of 10¹⁷ to 10²¹ per cm³ that give the coefficient the carriers' own sign, and leave the Fermi level within 0.5 eV of the gap. At 300 K its coefficient is under 100 μV/K in size, so the carriers' own conduction of heat would leave a poor thermoelectric."]}, "run_times": {"this_property": ["r²SCAN single point, 2 runs (8 atoms): 10 s (36 k-points) and 22 s (180 k-points) on 4 vCPUs (AMD EPYC).", "r²SCAN single point with band energies (8 atoms, 96 k-points, bands at 180 k-points): 14 s on 16 vCPUs (AMD EPYC).", "r²SCAN single point with band energies, 3 runs (8 atoms, 96 k-points): from 13 s (bands at 6 k-points) to 16 s (bands at 15 k-points) on 4 vCPUs (AMD EPYC), summing to 43 s.", "r²SCAN+SOC single point with band energies, 4 runs (8 atoms, 75 k-points): from 18 s (bands at 34 k-points) to 47 s (bands at 81 k-points) on 16 vCPUs (AMD EPYC), summing to 2.1 min.", "BoltzTraP2, band interpolation and Boltzmann transport (8 atoms, 10 bands, 176 irreducible k-points): 17 s on 4 vCPUs (AMD EPYC).", "BoltzTraP2, band interpolation and search for valleys (8 atoms, 10 bands, 176 irreducible k-points): 13 s on 4 vCPUs (AMD EPYC).", "Together these used 45 vCPU-minutes."]}}